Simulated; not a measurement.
{"formula": "MnNi9Cu2", "space_group": "P4/mmm", "property": "electric field gradients and quadrupole couplings", "method": {"name": "r²SCAN", "program": "our DFT code", "known_error": "In our tests on 74 crystals, none a known magnet or with a U, 83 quadrupole couplings lay typically 10% from the measured ones, but small ones can be far off, and in four salts with nearly degenerate d orbitals Fe's Mössbauer splittings were mostly 1.6 to 3 times too large."}, "notes": ["The gradients are for atoms at rest. Vzz is the tensor's principal value of largest size. A coupling is the size of eQVzz/h, for the isotope's tabulated quadrupole moment Q (Stone, IAEA, INDC(NDS)-0833, 2021). A site's number counts its element's sites in the structure's order.", "The gradient at Ni1, Ni2, Ni3 and Ni4 is less sure than the known error says. In our repeats of gradients over 0.3 × 10²¹ V/m² that passed our other checks, our DFT code's and VASP's sizes differed by over a quarter at 17 of 48 sites of Ni and 12 of 44 of Ir, against 4% of all others.", "The gradients are those of the magnetic state, whose order, uneven filling of the orbitals or slight distortion can give a site a gradient or an asymmetry that the structure's symmetry forbids. Where it makes a site's atoms differ, the largest is given. An NQR line leaves out the hyperfine field of that order, which would split it.", "The remaining notes are on the crystal's structure and ground state.", "r²SCAN can give a metal moments that are too large, or that the real one lacks, and can choose the wrong order."], "caution": "Some of these results are doubtful; see the notes after them.", "values": {"sites": {"Mn": {"Vzz_1e21_V_per_m2": -0.33, "asymmetry": 0.0, "isotope": "55Mn", "quadrupole_coupling_size_MHz": 2.66, "highest_NQR_line_MHz": 0.798}, "Ni1": {"Vzz_1e21_V_per_m2": 0.98, "asymmetry": 0.0, "isotope": "61Ni", "quadrupole_coupling_size_MHz": 3.82, "highest_NQR_line_MHz": 1.91}, "Ni2": {"Vzz_1e21_V_per_m2": 1.33, "asymmetry": 0.4, "isotope": "61Ni", "quadrupole_coupling_size_MHz": 5.2, "highest_NQR_line_MHz": 2.67}, "Ni3": {"Vzz_1e21_V_per_m2": 1.33, "asymmetry": 0.0, "isotope": "61Ni", "quadrupole_coupling_size_MHz": 5.21, "highest_NQR_line_MHz": 2.6}, "Ni4": {"Vzz_1e21_V_per_m2": 1.38, "asymmetry": 0.38, "isotope": "61Ni", "quadrupole_coupling_size_MHz": 5.42, "highest_NQR_line_MHz": 2.78}, "Cu": {"Vzz_1e21_V_per_m2": 0.04}}}, "structure": {"cell": {"a": 3.514, "c": 10.547}, "sites": [["Mn", "1a", 0, 0, 0], ["Ni", "1c", 0.5, 0.5, 0], ["Ni", "2e", 0, 0.5, 0.5], ["Ni", "2h", 0.5, 0.5, 0.3345], ["Ni", "4i", 0, 0.5, 0.1698], ["Cu", "2g", 0, 0, 0.3357]], "relaxed_in": "r²SCAN", "starting_structure": "a calculated one from the Alexandria database"}, "ground_state": {"method": "r²SCAN", "program": "our DFT code", "energy_above_hull_meV_per_atom": 38, "magnetic_order": "ferromagnetic"}, "notes_on_the_results": {"notes": ["At Cu, a coarser mesh of k-points changes the gradient by 24%.", "By Löwdin's projections, Cu's d orbitals hold 9.73 electrons, and dxy + dx²−y² − (dxz + dyz)/2 − dz² is 0.00, with z along the axis of Vzz. These counts move charge from anions to cations, so they compare only between sites with like neighbours, and to about 0.03 electron. A positive imbalance makes Vzz more positive, but uneven p orbitals, which aren't counted, often outweigh it.", "At Mn, Ni1, Ni2, Ni3 and Ni4, a coarser mesh of k-points may change the gradient by up to a quarter, or by 0.04 × 10²¹ V/m² where it is small.", "At Cu the asymmetry comes out as 0.00, with Vzz along c, and 63Cu's coupling and highest NQR line as 0.208 and 0.104 MHz. Only Vzz is given as a value, and it shows only that the gradient is near zero, since in a metal so small a one may be mostly the k-mesh's noise."]}, "run_times": {"this_property": ["Our DFT code, r²SCAN single point with electric field gradients, 2 runs (12 atoms, spin-polarised): 48 s (726 k-points) and 91 s (1,352 k-points) on 16 vCPUs (Intel Xeon).", "Our DFT code, r²SCAN single point (12 atoms, 726 k-points, spin-polarised): 58 s on 16 vCPUs (Intel Xeon).", "Together these used 53 vCPU-minutes."]}}